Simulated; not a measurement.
{"formula": "CuAgZn", "space_group": "P4/nmm", "property": "Bader charges", "method": {"name": "r²SCAN, with Bader's analysis of the density", "program": "our DFT code", "known_error": "In our tests on over 100 crystals, our DFT code's and VASP's mean charges of an element differed by 0.01 e in the median, and by about 0.3 e at most, in perchlorates, where our DFT code's match a calculation with all the electrons."}, "notes": ["A Bader charge is not an oxidation state: in a salt it's usually smaller, and in an alloy it also counts how the atoms share the space.", "Our own script averages the atoms' charges, and gives any maximum of the density on a bond between two like atoms of a non-metal or metalloid to those atoms.", "Electrons between the atoms, as in an electride, count as an atom's unless the density has a maximum there."], "values": {"mean_charges_e": {"Cu": -0.11, "Ag": -0.14, "Zn": 0.24}, "mean_basin_volumes_Å3": {"Cu": 12.3, "Ag": 17.5, "Zn": 12.5}}, "structure": {"origin_choice": 2, "cell": {"a": 2.972, "c": 9.569}, "sites": [["Cu", "2c", 0.25, 0.25, 0.0702], ["Ag", "2c", 0.25, 0.25, 0.3948], ["Zn", "2c", 0.25, 0.25, 0.7873]], "relaxed_in": "r²SCAN", "starting_structure": "a calculated one from the Alexandria database"}, "ground_state": {"method": "r²SCAN", "program": "our DFT code", "energy_above_hull_meV_per_atom": 24, "magnetic_order": "none"}, "run_times": {"this_property": ["Our DFT code, r²SCAN single point with Bader charges (6 atoms, 1,014 k-points): 18 s on 4 vCPUs (AMD EPYC)."]}}